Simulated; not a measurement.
{"formula": "CsV2SbO8", "space_group": "P-3", "property": "relaxed structure and formation energy", "method": {"name": "r²SCAN", "program": "dft", "known_error": "On oxides and halides in our tests, it missed measured formation enthalpies by 0.07 eV per atom and volumes by 1% on average. Its competing phases and elements may have used any of our builds. Put on one zero, their energies agreed within 0.13 meV per atom in nine of ten, but about one magnetic run in fifty ended in another state."}, "notes": ["A learned potential took the relaxation's first steps, and DFT finished it. No distortion of lower symmetry was looked for, except any that an order of spins or orbitals brings, so the crystal may be unstable against one.", "The values with spin–orbit coupling rest on a further run, with no atom moved. All the others leave it out.", "The hull is built from a list of measured and predicted phases of these elements, in the same method. Most of those were relaxed by a learned potential and then loosely by DFT, which in a few left the potential's cell as it was.", "In our tests the cohesive energies of 22 transition metals missed by 0.4 eV per atom on average, and a compound carries its elements' errors in proportion.", "A label such as O1 counts that element's sites, in the structure's order.", "The formation energy is relative to bcc Cs, bcc V, rhombohedral Sb and O₂ molecules.", "In a chromate or an alkali metal's vanadate, the gap in r²SCAN can be too wide, as four were by 15 to 23% in our tests."], "values": {"formation_energy_eV_per_atom": -2.265, "energy_above_hull_meV_per_atom": 6, "cohesive_energy_eV_per_atom": 5.21, "band_gap_eV": 3.3, "gap_is_direct": false, "least_direct_gap_eV": 3.41, "density_g_per_cm3": 3.85, "volume_Å3_per_atom": 17.41, "magnetic_order": "none", "formation_energy_with_spin_orbit_eV_per_atom": -2.261, "band_gap_with_spin_orbit_eV": 3.29, "least_direct_gap_with_spin_orbit_eV": 3.41, "dimensions_of_bonding": 3, "is_polar": false, "nearest_neighbours_Å": {"V–O": 1.61, "Sb–O": 1.97, "Cs–O": 3.22}, "neighbours": {"Cs": "12 O (6 at 3.22 and 6 at 3.44 Å)", "V": "4 O (1 at 1.61 and 3 at 1.75 Å) [VO₄ tetrahedron]", "Sb": "6 O at 1.97 Å [SbO₆ octahedron]", "O1": "1 V at 1.61 Å and 3 Cs at 3.22 Å", "O2": "1 V at 1.75 Å, 1 Sb at 1.97 Å (V–O–Sb 143°) and 1 Cs at 3.44 Å"}, "shortest_distances_of_other_pairs_Å": {"V–Sb": 3.52, "Cs–V": 3.99}, "lowest_mixture_of_other_formulas": [{"formula": "CsV3O8", "space_group": "P2_1/m", "share_of_atoms": 0.6, "formation_energy_eV_per_atom": -2.54, "structure_is_from": "the Materials Project"}, {"formula": "Cs2Sb4O11", "space_group": "C2/m", "share_of_atoms": 0.283, "formation_energy_eV_per_atom": -1.69}, {"formula": "VSbO5", "space_group": "C2/c", "share_of_atoms": 0.117, "formation_energy_eV_per_atom": -1.981, "structure_is_from": "Alexandria"}], "energy_above_that_mixture_meV_per_atom": -31}, "structure": {"cell": {"a": 5.348, "c": 8.434}, "sites": [["Cs", "1a", 0, 0, 0], ["V", "2d", "1/3", "2/3", 0.3004], ["Sb", "1b", 0, 0, 0.5], ["O", "2d", "1/3", "2/3", 0.1092], ["O", "6g", 0.067, 0.3238, 0.3619]], "relaxed_in": "r²SCAN", "before_relaxation": {"source": "a calculated one from the Alexandria database", "space_group": "P-3", "cell": {"a": 5.451, "c": 8.67}, "sites": [["Cs", "1a", 0, 0, 0], ["V", "2d", "1/3", "2/3", 0.3032], ["Sb", "1b", 0, 0, 0.5], ["O", "2d", "1/3", "2/3", 0.1129], ["O", "6g", 0.0704, 0.3222, 0.3634]]}}, "notes_on_the_results": {"notes": ["Through its 4 O, V shares corners with 3 Sb. Through its 6 O, Sb shares corners with 6 V. That count leaves out Cs.", "The crystal lies 6 meV per atom above another structure of this formula, one built by analogy with a form of KV₂SbO₈, in space group C2/m. That structure has a formation energy of −2.271 eV per atom and 17.8 Å³ per atom, and is listed with 12 atoms in its primitive cell. On its own mesh of k-points, that structure's gap is 3.2 eV in r²SCAN.", "Another structure of this formula, one from the Materials Project in space group P2_1/c, lies 2 meV per atom above the crystal, which counts as a tie, and its volume is about 6% smaller.", "The relaxed crystal is itself among the listed phases, one from Alexandria.", "No moments survive from a start with parallel spins.", "The band gap is indirect, from A to a point near k = (0.67, −0.33, 0.35). The least direct gap lies at a point near k = (0.6, −0.4, 0.1). Here k is in the reciprocal axes of the conventional cell."]}, "run_times": {"relaxation_and_ground_state": ["The learned potential PET-OMat, first guess at the structure, which DFT may not use (12 atoms): 11 s on 4 vCPUs (AMD EPYC).", "r²SCAN single point, 3 runs (12 atoms): from 8 s (36 k-points) to 22 s (192 k-points) on 4 vCPUs (Intel Xeon), summing to 41 s.", "r²SCAN relaxation (12 atoms, 48 k-points, 7 steps): 28 s on 4 vCPUs (Intel Xeon).", "r²SCAN single point with band energies, 3 runs (12 atoms, 48 k-points): from 16 s (bands at 36 k-points) to 23 s (bands at 53 k-points) on 4 vCPUs (Intel Xeon), summing to 55 s.", "r²SCAN+SOC single point with band energies (12 atoms, 36 k-points, bands at 12 k-points): 9 s on 16 vCPUs (Intel Xeon).", "Together these used 11 vCPU-minutes."]}}